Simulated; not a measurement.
{"formula": "Na6AuF12", "space_group": "P-1", "property": "refractive index and optical absorption", "method": {"name": "r²SCAN by independent particles, moved to HSE06's gap, without excitons, local fields, phonons or spin–orbit coupling", "program": "dft", "known_error": "We have no test on magnets, and in our tests on 54 other crystals with direct gaps over 1.2 eV, it missed the refractive index measured below the gap by 3% on average."}, "notes": ["The onsets share the error of HSE06's gap. We have no test on such magnets, and in our tests on 44 magnetic insulators of 3d metals HSE06 missed the measured gap by 0.7 eV on average.", "Coordinates of k are in the reciprocal axes of the conventional cell.", "The remaining notes are on the crystal's structure and ground state.", "Where the moments lie on non-metals, the gap in r²SCAN can be far narrower than a hybrid functional's.", "r²SCAN can choose the wrong magnetic order, or give one to a crystal that really has none."], "caution": "Some of these results are doubtful; see the notes after them.", "values": {"refractive_index_at_long_wavelengths": 1.65, "electronic_permittivity": 2.73, "refractive_index_at_589_nm": 1.88, "refractive_index_at_589_nm_by_polarisation": {"at 36° from a": 1.57, "at 43° from c": 1.71, "at 48° from b": 2.29}, "birefringence_at_long_wavelengths": 0.316, "birefringence_at_589_nm": 0.725, "abbe_number": null, "onset_of_direct_absorption_at_1_per_μm_eV": 2.4, "onset_above_band_gap_eV": 0.02, "onset_of_direct_absorption_at_10_per_μm_eV": 2.5, "direct_absorption_at_589_nm_per_μm": 0, "efficiency_of_an_ideal_solar_cell_0.5_μm_thick_by_direct_absorption_percent": 13.8}, "structure": {"cell": {"a": 6.22, "b": 6.241, "c": 6.983, "alpha": 73.37, "beta": 84.15, "gamma": 89.21}, "sites": [["Na", "2i", 0.1106, 0.3547, 0.3844], ["Na", "2i", 0.3476, 0.6341, 0.8452], ["Na", "2i", 0.4593, 0.7481, 0.3531], ["Au", "1a", 0, 0, 0], ["F", "2i", 0.0282, 0.281, 0.0558], ["F", "2i", 0.0654, 0.8721, 0.2717], ["F", "2i", 0.2325, 0.524, 0.5991], ["F", "2i", 0.2994, 0.0075, 0.9036], ["F", "2i", 0.3559, 0.5506, 0.1662], ["F", "2i", 0.4174, 0.1128, 0.4023]], "relaxed_in": "r²SCAN", "starting_structure": "a calculated one from the Alexandria database"}, "ground_state": {"method": "r²SCAN", "program": "dft", "energy_above_hull_meV_per_atom": 49, "magnetic_order": "ferromagnetic", "kind_of_order_is_decided_in_this_method": false}, "notes_on_the_results": {"notes": ["Every transition is moved up by 1.27 eV, which makes the least direct gap 2.40 eV, as in HSE06. That is also its band gap, to within 0.02 eV.", "The transition across r²SCAN's least direct gap, at the zone-boundary point k = (0, 0, 0.5), is weak: its Kane energy 2|p|²/m is 0.01 eV, as a mean over polarisations. The first transition at that point whose mean Kane energy is 1 eV or more lies 2.96 eV higher.", "Some polarisation reaches 1 per μm at 2.40 eV, and at 2.58 eV all of them do, a spread of 0.18 eV. The first polarisation lies at 34° from b and the last at 19° from a, 85° apart.", "Up to 9 eV, the mean ε₂, smoothed by 0.1 eV, has 6 peaks, of which the lowest in energy and the most prominent are 3.5 at 2.6 eV, 1.8 at 4.8 eV, 2.3 at 6.0 eV and 7.7 at 7.2 eV.", "The mean index rises by 0.7475 from 656 to 486 nm, for an Abbe number of 1.2, which doesn't count, since the crystal absorbs at or near those wavelengths.", "Sunlight (AM1.5G) offers 7.7 mA/cm² above the band gap of 2.38 eV, of which a film 500 nm thick on a mirror, with no reflection at its front, absorbs 7.2. With only the radiative loss of a perfect absorber with that gap, a film's efficiency would be 13.8%. That is as uncertain as the absorption near the edge.", "The shift exceeds the gap that it corrects, so the strength of the absorption near the edge is uncertain. Where that absorption is strong, the index is uncertain too, even at long wavelengths. In a magnet one shift for all transitions is crude, and those within an ion's own shell, which colour many such crystals, are missing. If p, d or f levels of Au form a band edge, spin–orbit coupling mixes them, which can brighten a weak or forbidden transition, though not one that parity forbids, and can shrink the spread between polarisations.", "The remaining notes are on the crystal's structure and ground state.", "The crystal's relaxation moved far from the starting structure.", "The crystal's relaxation began in space group R-3 with 19 atoms in the primitive cell, and didn't keep that symmetry."]}, "run_times": {"this_property": ["HSE06 single point with band energies (19 atoms, 36 k-points, bands at 6 k-points, spin-polarised): 86 s on 16 vCPUs (Intel Xeon).", "r²SCAN single point with independent-particle optics (19 atoms, 325 k-points, 136 bands, k·p interpolation between the k-points, spin-polarised): 64 s on 16 vCPUs (AMD EPYC).", "r²SCAN single point with independent-particle optics (19 atoms, 325 k-points, 1 k-point for the optics, 25 empty bands, spin-polarised): 1.8 min on 16 vCPUs (Intel Xeon).", "Together these used 69 vCPU-minutes."]}}